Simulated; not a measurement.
{"formula": "La3ScS6", "space_group": "Pnnm", "property": "electronic permittivity and Born charges", "method": {"name": "HSE06 perturbation theory, with the ions held, on the structure from r²SCAN", "program": "dft", "known_error": "In our tests of HSE06 on 19 crystals without moments, the electronic permittivity was typically 2% from the measured one, and at worst 35% too low."}, "notes": ["The indices and the reflectance, at normal incidence, hold well below the gap and above the vibrations, and the polarisability is by Clausius and Mossotti's relation. A single permittivity is a mean over directions, and the single index and the reflectance follow from the mean electronic permittivity. The principal indices are listed lowest first, and the birefringence is their spread.", "Tensors have x along a and y in the plane of a and b, and a Born tensor is that of the atom at its site's listed position, with a row for each direction of the field. An element's sites are numbered in the structure's order.", "The structure's stability wasn't tested in HSE06."], "caution": "Some of these results are doubtful; see the notes after them.", "structure": {"cell": {"a": 14.071, "b": 16.805, "c": 4.009}, "sites": [["La", "4g", 0.2466, 0.1012, 0], ["La", "4g", 0.3177, 0.8511, 0], ["La", "4g", 0.453, 0.2834, 0], ["Sc", "2a", 0, 0, 0], ["Sc", "2c", 0, 0.5, 0], ["S", "4g", 0.1046, 0.2468, 0], ["S", "4g", 0.1221, 0.894, 0], ["S", "4g", 0.1818, 0.4794, 0], ["S", "4g", 0.1851, 0.7111, 0], ["S", "4g", 0.4118, 0.5741, 0], ["S", "4g", 0.4791, 0.1008, 0]], "relaxed_in": "r²SCAN", "starting_structure": "a guess, made by putting other elements into another crystal's structure, and relaxing or resizing it with learned potentials"}, "values": {"electronic_permittivity": 6.62, "refractive_index": 2.57, "principal_refractive_indices": [2.559, 2.567, 2.592], "birefringence": 0.033, "reflectance_below_the_gap": 0.194, "electronic_polarisability_Å3_per_formula_unit": 36.9, "electronic_permittivity_tensor": [[6.55, 0, 0], [0, 6.72, 0], [0, 0, 6.59]], "born_charges_e": [{"site": "La1", "mean": 4.35, "tensor": [[4.39, 0.03, 0], [0.02, 4.25, 0], [0, 0, 4.42]]}, {"site": "La2", "mean": 4.07, "tensor": [[4.41, -0.03, 0], [0.23, 4.13, 0], [0, 0, 3.66]]}, {"site": "La3", "mean": 3.91, "tensor": [[3.58, -0.04, 0], [-0.11, 4.0, 0], [0, 0, 4.16]]}, {"site": "Sc1", "mean": 4.05, "tensor": [[3.53, -0.44, 0], [-0.83, 4.27, 0], [0, 0, 4.35]]}, {"site": "Sc2", "mean": 3.56, "tensor": [[3.3, -0.26, 0], [-0.08, 3.02, 0], [0, 0, 4.37]]}, {"site": "S1", "mean": -2.69, "tensor": [[-2.54, -0.46, 0], [-0.48, -2.41, 0], [0, 0, -3.13]]}, {"site": "S2", "mean": -2.74, "tensor": [[-3.26, 0.54, 0], [0.4, -3.0, 0], [0, 0, -1.97]]}, {"site": "S3", "mean": -2.67, "tensor": [[-2.31, -0.23, 0], [-0.15, -2.96, 0], [0, 0, -2.73]]}, {"site": "S4", "mean": -2.69, "tensor": [[-2.31, 0.5, 0], [0.47, -2.75, 0], [0, 0, -3.01]]}, {"site": "S5", "mean": -2.74, "tensor": [[-2.81, 0.47, 0], [0.31, -2.12, 0], [0, 0, -3.29]]}, {"site": "S6", "mean": -2.6, "tensor": [[-2.55, -0.12, 0], [0.01, -2.78, 0], [0, 0, -2.47]]}]}, "ground_state": {"method": "r²SCAN", "program": "dft", "energy_above_hull_meV_per_atom": 2, "magnetic_order": "none"}, "notes_on_the_results": {"notes": ["Those differ slightly, which adds to the error of any difference between the runs, and can by itself fail a check.", "The field's k-mesh was a little too coarse. So HSE06's response is corrected by two thirds of the change that r²SCAN shows from that mesh to a converged one, since HSE06's electronic permittivity changed by about that share in our tests. Uncorrected, the mean electronic permittivity is 6.51.", "Where the gap without exact exchange is narrow or closed, as it is here, HSE06's electronic permittivity can be far off.", "The remaining notes are on the crystal's structure and ground state.", "Learned potentials relaxed some other structures of this formula and put them higher, and DFT didn't calculate them, so one may still be lower.", "At its size, the gap in r²SCAN is typically 20 to 40% too narrow, by our tests, and can be under half the real one."]}, "run_times": {"this_property": ["HSE06 single point (40 atoms, 8 k-points): 81 s on 16 vCPUs (Intel Xeon).", "HSE06 DFPT permittivity and Born charges with their ground state (40 atoms, 8 k-points): 61 min on 32 vCPUs (Intel Xeon).", "r²SCAN DFPT permittivity and Born charges with their ground state (40 atoms, 8 k-points): 5.5 min on 16 vCPUs (Intel Xeon).", "r²SCAN DFPT permittivity and Born charges with their ground state (40 atoms, 28 k-points, further k-points of its own for the field's response): 3.0 min on 16 vCPUs (AMD EPYC).", "Together these used 35 vCPU-hours."]}}